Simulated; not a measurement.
{"formula": "VBO3", "space_group": "R-3c", "property": "Raman spectrum", "method": {"name": "harmonic modes at Γ, from force constants by displacements in r²SCAN+U", "program": "The DFT code, with our own scripts for the modes and their symmetries", "known_error": "In our tests on 11 magnets with a gap, ten of them with a U, half of 62 measured Raman lines were met within 1.2%, and nine in ten within 3.8%."}, "notes": ["Only a few kinds of bond are examined in naming a mode's motion, so it may also stretch others.", "Scattering by magnons is left out.", "The remaining notes are on the crystal's structure and ground state.", "The measured crystal that matches it was made under high pressure, and may be only metastable at normal pressure.", "In our tests on oxides, the gap in r²SCAN with a U missed measured ones by 0.5 eV on average, and was about as often too wide as too narrow.", "r²SCAN+U can choose the wrong magnetic order, or give one to a crystal that really has none."], "structure": {"cell": {"a": 4.628, "c": 14.55}, "sites": [["V", "6b", 0, 0, 0], ["B", "6a", 0, 0, 0.25], ["O", "18e", 0.2976, 0, 0.25]], "relaxed_in": "r²SCAN+U (U = 1 eV on V)", "starting_structure": "a measured one from the Crystallography Open Database"}, "values": {"lines_allowed_by_symmetry": 5, "strongest_line_cm-1": null, "strongest_line_percent_of_area": null, "strongest_line_efficiency_1e-9_per_cm_per_sr": null, "total_efficiency_1e-9_per_cm_per_sr": null, "lines": [{"frequency_cm-1": 270, "symmetry": "Eg", "kinetic_energy_and_motion": "O 86%; shifts BO₃ groups"}, {"frequency_cm-1": 392, "symmetry": "Eg", "kinetic_energy_and_motion": "O 98%; turns BO₃ groups"}, {"frequency_cm-1": 640, "symmetry": "Eg", "kinetic_energy_and_motion": "O 93%; bends BO₃ groups"}, {"frequency_cm-1": 930, "symmetry": "A1g", "kinetic_energy_and_motion": "O 100%; stretches B–O symmetrically"}, {"frequency_cm-1": 1209, "symmetry": "Eg", "kinetic_energy_and_motion": "B 76%, O 24%; stretches B–O antisymmetrically"}], "optical_modes_by_where_symmetry_allows_them": {"Raman": "A1g + 4Eg", "infrared": "3A2u + 5Eu", "neither Raman nor infrared": "2A1u + 3A2g"}}, "ground_state": {"method": "r²SCAN+U", "program": "dft", "energy_above_hull_meV_per_atom": 0, "magnetic_order": "ferromagnetic"}, "notes_on_the_results": {"notes": ["The lines' areas aren't calculated. The DFT code gives a magnet's only in a GGA, and in PBEsol without a U this one has no gap, or almost none.", "A separate calculation of its harmonic spectrum, by frozen waves, found no imaginary mode at its own wavevectors."]}, "run_times": {"this_property": ["r²SCAN+U finite-difference Γ-point phonons with their ground state (10 atoms, 245 k-points, spin-polarised): 21 s on one H100 GPU.", "PBEsol single point (10 atoms, 100 k-points, spin-polarised): 7 s on 4 vCPUs (AMD EPYC).", "Together these used 28 vCPU-seconds and 21 s of an H100."]}}